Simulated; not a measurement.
{"series": "on Si(100)-(2×1), with one H on each dimer atom: M(acac)₃ binds at Si–H and loses acac as Hacac", "what_changes": "the central atom M", "about": "These values are gathered from the members' own records, and the series may have further members that aren't given here. A pair of members is compared in the methods that have both. The methods disagree on it if two put it in opposite orders, each by more than any stated margin, and it's otherwise too close to tell if one is within that margin. Signs are counted likewise. A percentage is null where the mean size is within the margin. Agreement between methods doesn't show that they're right.", "quantities": [{"quantity": "the barrier from the lowest earlier minimum on the surface to the saddle, in eV", "methods_and_checks": ["Plane-wave PAW DFT on slabs in VASP 6.6.1, with no zero-point terms. A learned potential proposed the structures, r²SCAN+rVV10 converged them, and any other method is a single point on those. This sort of step hasn't been checked against measurements. Where 17 of our saddles' energies from the gas were set against experiments, mostly for small molecules on silicon and metals, r²SCAN+rVV10 was off by 0.38 eV on average (70% of their mean size), and too low in 16. On the same structures the error was 0.30 eV (55%) in rev-vdW-DF2, 0.28 eV (51%) in RPBE. These checks, and any counts of repeated searches, are from calculations in our DFT code, another code. On our DFT code's structures for 81 cases, VASP's barriers and energies differed from that code's by a mean 0.016 eV in r²SCAN+rVV10 (1.4% of their mean size), by 0.009 eV or less in HSE06-D3(BJ) and RPBE (under 1%), and by 0.031 eV in rev-vdW-DF2 (3%). In the 38 quickest of 64 cases that were repeated whole, r²SCAN+rVV10's values differed by a median 0.013 eV (1%). But three of those searches ended with another path or site, and had values up to fourfold, or 1.5 eV, apart. RPBE has no dispersion term, so can put a state that dispersion binds, as it does a large adsorbed molecule, far too high. The methods' agreement is therefore also counted without it. A value “on a cluster” is a hybrid's on the slab, corrected to the named method on a cluster that is cut from it, and so isn't independent of that hybrid's."], "members": [{"member": "Al", "note": "Its own record lists a doubt.", "r²SCAN+rVV10": 2.44, "HSE06-D3(BJ)": 2.18, "rev-vdW-DF2": 2.26, "RPBE": 2.66, "ωB97M-V on a cluster": 2.36}, {"member": "In", "note": "Its own record lists a doubt.", "r²SCAN+rVV10": 1.68, "HSE06-D3(BJ)": 1.76, "rev-vdW-DF2": 1.55, "RPBE": 2.33, "ωB97M-V on a cluster": 1.93}], "agreement": {"margin": 0.03, "all methods but RPBE and ωB97M-V on a cluster": {"on_each_member's_sign": {"agree": 2, "disagree": 0}, "on_each_pair's_order": {"agree": 1, "disagree": 0}}, "all methods": {"on_each_member's_sign": {"agree": 2, "disagree": 0}, "on_each_pair's_order": {"agree": 1, "disagree": 0}}, "HSE06-D3(BJ) against r²SCAN+rVV10": {"on_each_member's_sign": {"agree": 2, "disagree": 0}, "on_each_pair's_order": {"agree": 1, "disagree": 0}, "mean_difference": -0.09, "mean_absolute_difference_as_percent_of_the_mean_size": 8.3, "mean_absolute_difference_in_changes_between_members_as_percent_of_their_mean_size": 44.7}, "rev-vdW-DF2 against r²SCAN+rVV10": {"on_each_member's_sign": {"agree": 2, "disagree": 0}, "on_each_pair's_order": {"agree": 1, "disagree": 0}, "mean_difference": -0.155, "mean_absolute_difference_as_percent_of_the_mean_size": 7.5, "mean_absolute_difference_in_changes_between_members_as_percent_of_their_mean_size": 6.6}, "RPBE against r²SCAN+rVV10": {"on_each_member's_sign": {"agree": 2, "disagree": 0}, "on_each_pair's_order": {"agree": 1, "disagree": 0}, "mean_difference": 0.435, "mean_absolute_difference_as_percent_of_the_mean_size": 21.1, "mean_absolute_difference_in_changes_between_members_as_percent_of_their_mean_size": 56.6}, "ωB97M-V on a cluster against r²SCAN+rVV10": {"on_each_member's_sign": {"agree": 2, "disagree": 0}, "on_each_pair's_order": {"agree": 1, "disagree": 0}, "mean_difference": 0.085, "mean_absolute_difference_as_percent_of_the_mean_size": 8.0, "mean_absolute_difference_in_changes_between_members_as_percent_of_their_mean_size": 43.4}}}, {"quantity": "the largest rise on the whole way from the reactants to the products, any desorption included, in eV", "methods_and_checks": ["Plane-wave PAW DFT on slabs in VASP 6.6.1, with no zero-point terms. A learned potential proposed the structures, r²SCAN+rVV10 converged them, and any other method is a single point on those. This sort of step hasn't been checked against measurements. Where 17 of our saddles' energies from the gas were set against experiments, mostly for small molecules on silicon and metals, r²SCAN+rVV10 was off by 0.38 eV on average (70% of their mean size), and too low in 16. On the same structures the error was 0.30 eV (55%) in rev-vdW-DF2, 0.28 eV (51%) in RPBE. These checks, and any counts of repeated searches, are from calculations in our DFT code, another code. On our DFT code's structures for 81 cases, VASP's barriers and energies differed from that code's by a mean 0.016 eV in r²SCAN+rVV10 (1.4% of their mean size), by 0.009 eV or less in HSE06-D3(BJ) and RPBE (under 1%), and by 0.031 eV in rev-vdW-DF2 (3%). In the 38 quickest of 64 cases that were repeated whole, r²SCAN+rVV10's values differed by a median 0.013 eV (1%). But three of those searches ended with another path or site, and had values up to fourfold, or 1.5 eV, apart. RPBE has no dispersion term, so can put a state that dispersion binds, as it does a large adsorbed molecule, far too high. The methods' agreement is therefore also counted without it. A value “on a cluster” is a hybrid's on the slab, corrected to the named method on a cluster that is cut from it, and so isn't independent of that hybrid's."], "members": [{"member": "Al", "note": "Its own record lists a doubt.", "r²SCAN+rVV10": 2.44, "HSE06-D3(BJ)": 2.18, "rev-vdW-DF2": 2.26, "RPBE": 3.3, "ωB97M-V on a cluster": 2.36}, {"member": "In", "note": "Its own record lists a doubt.", "r²SCAN+rVV10": 1.68, "HSE06-D3(BJ)": 1.76, "rev-vdW-DF2": 1.55, "RPBE": 2.95, "ωB97M-V on a cluster": 1.93}], "agreement": {"margin": 0.03, "all methods but RPBE and ωB97M-V on a cluster": {"on_each_member's_sign": {"agree": 2, "disagree": 0}, "on_each_pair's_order": {"agree": 1, "disagree": 0}}, "all methods": {"on_each_member's_sign": {"agree": 2, "disagree": 0}, "on_each_pair's_order": {"agree": 1, "disagree": 0}}, "HSE06-D3(BJ) against r²SCAN+rVV10": {"on_each_member's_sign": {"agree": 2, "disagree": 0}, "on_each_pair's_order": {"agree": 1, "disagree": 0}, "mean_difference": -0.09, "mean_absolute_difference_as_percent_of_the_mean_size": 8.3, "mean_absolute_difference_in_changes_between_members_as_percent_of_their_mean_size": 44.7}, "rev-vdW-DF2 against r²SCAN+rVV10": {"on_each_member's_sign": {"agree": 2, "disagree": 0}, "on_each_pair's_order": {"agree": 1, "disagree": 0}, "mean_difference": -0.155, "mean_absolute_difference_as_percent_of_the_mean_size": 7.5, "mean_absolute_difference_in_changes_between_members_as_percent_of_their_mean_size": 6.6}, "RPBE against r²SCAN+rVV10": {"on_each_member's_sign": {"agree": 2, "disagree": 0}, "on_each_pair's_order": {"agree": 1, "disagree": 0}, "mean_difference": 1.06, "mean_absolute_difference_as_percent_of_the_mean_size": 51.7, "mean_absolute_difference_in_changes_between_members_as_percent_of_their_mean_size": 53.9}, "ωB97M-V on a cluster against r²SCAN+rVV10": {"on_each_member's_sign": {"agree": 2, "disagree": 0}, "on_each_pair's_order": {"agree": 1, "disagree": 0}, "mean_difference": 0.085, "mean_absolute_difference_as_percent_of_the_mean_size": 8.0, "mean_absolute_difference_in_changes_between_members_as_percent_of_their_mean_size": 43.4}}}, {"quantity": "the saddle's energy from the gas, in eV", "methods_and_checks": ["Plane-wave PAW DFT on slabs in VASP 6.6.1, with no zero-point terms. A learned potential proposed the structures, r²SCAN+rVV10 converged them, and any other method is a single point on those. This sort of step hasn't been checked against measurements. Where 17 of our saddles' energies from the gas were set against experiments, mostly for small molecules on silicon and metals, r²SCAN+rVV10 was off by 0.38 eV on average (70% of their mean size), and too low in 16. On the same structures the error was 0.30 eV (55%) in rev-vdW-DF2, 0.28 eV (51%) in RPBE. These checks, and any counts of repeated searches, are from calculations in our DFT code, another code. On our DFT code's structures for 81 cases, VASP's barriers and energies differed from that code's by a mean 0.016 eV in r²SCAN+rVV10 (1.4% of their mean size), by 0.009 eV or less in HSE06-D3(BJ) and RPBE (under 1%), and by 0.031 eV in rev-vdW-DF2 (3%). In the 38 quickest of 64 cases that were repeated whole, r²SCAN+rVV10's values differed by a median 0.013 eV (1%). But three of those searches ended with another path or site, and had values up to fourfold, or 1.5 eV, apart. RPBE has no dispersion term, so can put a state that dispersion binds, as it does a large adsorbed molecule, far too high. The methods' agreement is therefore also counted without it. A value “on a cluster” is a hybrid's on the slab, corrected to the named method on a cluster that is cut from it, and so isn't independent of that hybrid's."], "members": [{"member": "Al", "note": "Its own record lists a doubt.", "r²SCAN+rVV10": 1.76, "HSE06-D3(BJ)": 1.34, "rev-vdW-DF2": 1.57, "RPBE": 3.3, "ωB97M-V on a cluster": 1.53}, {"member": "In", "note": "Its own record lists a doubt.", "r²SCAN+rVV10": 0.9, "HSE06-D3(BJ)": 0.81, "rev-vdW-DF2": 0.76, "RPBE": 2.95, "ωB97M-V on a cluster": 1.02}], "agreement": {"margin": 0.03, "all methods but RPBE and ωB97M-V on a cluster": {"on_each_member's_sign": {"agree": 2, "disagree": 0}, "on_each_pair's_order": {"agree": 1, "disagree": 0}}, "all methods": {"on_each_member's_sign": {"agree": 2, "disagree": 0}, "on_each_pair's_order": {"agree": 1, "disagree": 0}}, "HSE06-D3(BJ) against r²SCAN+rVV10": {"on_each_member's_sign": {"agree": 2, "disagree": 0}, "on_each_pair's_order": {"agree": 1, "disagree": 0}, "mean_difference": -0.255, "mean_absolute_difference_as_percent_of_the_mean_size": 19.2, "mean_absolute_difference_in_changes_between_members_as_percent_of_their_mean_size": 38.4}, "rev-vdW-DF2 against r²SCAN+rVV10": {"on_each_member's_sign": {"agree": 2, "disagree": 0}, "on_each_pair's_order": {"agree": 1, "disagree": 0}, "mean_difference": -0.165, "mean_absolute_difference_as_percent_of_the_mean_size": 12.4, "mean_absolute_difference_in_changes_between_members_as_percent_of_their_mean_size": 5.8}, "RPBE against r²SCAN+rVV10": {"on_each_member's_sign": {"agree": 2, "disagree": 0}, "on_each_pair's_order": {"agree": 1, "disagree": 0}, "mean_difference": 1.79, "mean_absolute_difference_as_percent_of_the_mean_size": 135.0, "mean_absolute_difference_in_changes_between_members_as_percent_of_their_mean_size": 59.3}, "ωB97M-V on a cluster against r²SCAN+rVV10": {"on_each_member's_sign": {"agree": 2, "disagree": 0}, "on_each_pair's_order": {"agree": 1, "disagree": 0}, "mean_difference": -0.055, "mean_absolute_difference_as_percent_of_the_mean_size": 13.2, "mean_absolute_difference_in_changes_between_members_as_percent_of_their_mean_size": 40.7}}}, {"quantity": "the adsorption energy, in eV", "methods_and_checks": ["Plane-wave PAW DFT on slabs in VASP 6.6.1, with no zero-point terms. A learned potential proposed the structures, r²SCAN+rVV10 converged them, and any other method is a single point on those. This sort of step hasn't been checked against measurements. Where 17 of our saddles' energies from the gas were set against experiments, mostly for small molecules on silicon and metals, r²SCAN+rVV10 was off by 0.38 eV on average (70% of their mean size), and too low in 16. On the same structures the error was 0.30 eV (55%) in rev-vdW-DF2, 0.28 eV (51%) in RPBE. These checks, and any counts of repeated searches, are from calculations in our DFT code, another code. On our DFT code's structures for 81 cases, VASP's barriers and energies differed from that code's by a mean 0.016 eV in r²SCAN+rVV10 (1.4% of their mean size), by 0.009 eV or less in HSE06-D3(BJ) and RPBE (under 1%), and by 0.031 eV in rev-vdW-DF2 (3%). In the 38 quickest of 64 cases that were repeated whole, r²SCAN+rVV10's values differed by a median 0.013 eV (1%). But three of those searches ended with another path or site, and had values up to fourfold, or 1.5 eV, apart. RPBE has no dispersion term, so can put a state that dispersion binds, as it does a large adsorbed molecule, far too high. The methods' agreement is therefore also counted without it. A value “on a cluster” is a hybrid's on the slab, corrected to the named method on a cluster that is cut from it, and so isn't independent of that hybrid's."], "members": [{"member": "Al", "note": "Its own record lists a doubt.", "r²SCAN+rVV10": -0.68, "HSE06-D3(BJ)": -0.85, "rev-vdW-DF2": -0.69, "RPBE": 0.63, "ωB97M-V on a cluster": -0.83}, {"member": "In", "note": "Its own record lists a doubt.", "r²SCAN+rVV10": -0.78, "HSE06-D3(BJ)": -0.94, "rev-vdW-DF2": -0.79, "RPBE": 0.61, "ωB97M-V on a cluster": -0.92}], "agreement": {"margin": 0.03, "all methods but RPBE and ωB97M-V on a cluster": {"on_each_member's_sign": {"agree": 2, "disagree": 0}, "on_each_pair's_order": {"agree": 1, "disagree": 0}}, "all methods": {"on_each_member's_sign": {"agree": 0, "disagree": 2}, "on_each_pair's_order": {"agree": 0, "disagree": 0, "too_close_to_tell": 1}}, "HSE06-D3(BJ) against r²SCAN+rVV10": {"on_each_member's_sign": {"agree": 2, "disagree": 0}, "on_each_pair's_order": {"agree": 1, "disagree": 0}, "mean_difference": -0.165, "mean_absolute_difference_as_percent_of_the_mean_size": 22.6, "mean_absolute_difference_in_changes_between_members_as_percent_of_their_mean_size": 10.0}, "rev-vdW-DF2 against r²SCAN+rVV10": {"on_each_member's_sign": {"agree": 2, "disagree": 0}, "on_each_pair's_order": {"agree": 1, "disagree": 0}, "mean_difference": -0.01, "mean_absolute_difference_as_percent_of_the_mean_size": 1.4, "mean_absolute_difference_in_changes_between_members_as_percent_of_their_mean_size": 0.0}, "RPBE against r²SCAN+rVV10": {"on_each_member's_sign": {"agree": 0, "disagree": 2}, "on_each_pair's_order": {"agree": 0, "disagree": 0, "too_close_to_tell": 1}, "mean_difference": 1.35, "mean_absolute_difference_as_percent_of_the_mean_size": 184.9, "mean_absolute_difference_in_changes_between_members_as_percent_of_their_mean_size": 80.0}, "ωB97M-V on a cluster against r²SCAN+rVV10": {"on_each_member's_sign": {"agree": 2, "disagree": 0}, "on_each_pair's_order": {"agree": 1, "disagree": 0}, "mean_difference": -0.145, "mean_absolute_difference_as_percent_of_the_mean_size": 19.9, "mean_absolute_difference_in_changes_between_members_as_percent_of_their_mean_size": 10.0}}}, {"quantity": "the reaction energy, in eV", "methods_and_checks": ["Plane-wave PAW DFT on slabs in VASP 6.6.1, with no zero-point terms. A learned potential proposed the structures, r²SCAN+rVV10 converged them, and any other method is a single point on those. This sort of step hasn't been checked against measurements. Where 17 of our saddles' energies from the gas were set against experiments, mostly for small molecules on silicon and metals, r²SCAN+rVV10 was off by 0.38 eV on average (70% of their mean size), and too low in 16. On the same structures the error was 0.30 eV (55%) in rev-vdW-DF2, 0.28 eV (51%) in RPBE. These checks, and any counts of repeated searches, are from calculations in our DFT code, another code. On our DFT code's structures for 81 cases, VASP's barriers and energies differed from that code's by a mean 0.016 eV in r²SCAN+rVV10 (1.4% of their mean size), by 0.009 eV or less in HSE06-D3(BJ) and RPBE (under 1%), and by 0.031 eV in rev-vdW-DF2 (3%). In the 38 quickest of 64 cases that were repeated whole, r²SCAN+rVV10's values differed by a median 0.013 eV (1%). But three of those searches ended with another path or site, and had values up to fourfold, or 1.5 eV, apart. RPBE has no dispersion term, so can put a state that dispersion binds, as it does a large adsorbed molecule, far too high. The methods' agreement is therefore also counted without it. A value “on a cluster” is a hybrid's on the slab, corrected to the named method on a cluster that is cut from it, and so isn't independent of that hybrid's."], "members": [{"member": "Al", "note": "Its own record lists a doubt.", "r²SCAN+rVV10": 1.36, "HSE06-D3(BJ)": 0.92, "rev-vdW-DF2": 1.13, "RPBE": 1.82, "ωB97M-V on a cluster": 1.26}, {"member": "In", "note": "Its own record lists a doubt.", "r²SCAN+rVV10": -0.15, "HSE06-D3(BJ)": -0.55, "rev-vdW-DF2": -0.36, "RPBE": 0.31, "ωB97M-V on a cluster": -0.29}], "agreement": {"margin": 0.03, "all methods but RPBE and ωB97M-V on a cluster": {"on_each_member's_sign": {"agree": 2, "disagree": 0}, "on_each_pair's_order": {"agree": 1, "disagree": 0}}, "all methods": {"on_each_member's_sign": {"agree": 1, "disagree": 1}, "on_each_pair's_order": {"agree": 1, "disagree": 0}}, "HSE06-D3(BJ) against r²SCAN+rVV10": {"on_each_member's_sign": {"agree": 2, "disagree": 0}, "on_each_pair's_order": {"agree": 1, "disagree": 0}, "mean_difference": -0.42, "mean_absolute_difference_as_percent_of_the_mean_size": 55.6, "mean_absolute_difference_in_changes_between_members_as_percent_of_their_mean_size": 2.6}, "rev-vdW-DF2 against r²SCAN+rVV10": {"on_each_member's_sign": {"agree": 2, "disagree": 0}, "on_each_pair's_order": {"agree": 1, "disagree": 0}, "mean_difference": -0.22, "mean_absolute_difference_as_percent_of_the_mean_size": 29.1, "mean_absolute_difference_in_changes_between_members_as_percent_of_their_mean_size": 1.3}, "RPBE against r²SCAN+rVV10": {"on_each_member's_sign": {"agree": 1, "disagree": 1}, "on_each_pair's_order": {"agree": 1, "disagree": 0}, "mean_difference": 0.46, "mean_absolute_difference_as_percent_of_the_mean_size": 60.9, "mean_absolute_difference_in_changes_between_members_as_percent_of_their_mean_size": 0.0}, "ωB97M-V on a cluster against r²SCAN+rVV10": {"on_each_member's_sign": {"agree": 2, "disagree": 0}, "on_each_pair's_order": {"agree": 1, "disagree": 0}, "mean_difference": -0.12, "mean_absolute_difference_as_percent_of_the_mean_size": 15.9, "mean_absolute_difference_in_changes_between_members_as_percent_of_their_mean_size": 2.6}}}]}